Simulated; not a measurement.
{"formula": "MgPd3B", "space_group": "Cm", "property": "relaxed structure and formation energy", "method": {"name": "r²SCAN", "program": "dft", "known_error": "On alloys and other crystals with few anions or none in our tests, it missed measured formation enthalpies by 0.05 eV per atom and volumes by 1.5% on average. Its competing phases and elements may have used any of our builds. Put on one zero, their energies agreed within 0.13 meV per atom in nine of ten, but about one magnetic run in fifty ended in another state."}, "notes": ["The hull is built from a list of measured and predicted phases of these elements, in the same method. Most of those were relaxed by a learned potential and then loosely by DFT, which in a few left the potential's cell as it was.", "In our tests the cohesive energies of 22 transition metals missed by 0.4 eV per atom on average, and a compound carries its elements' errors in proportion.", "The states at the Fermi level are averaged over about 0.1 eV.", "A label such as Mg1 counts that element's sites, in the structure's order."], "structure": {"cell": {"a": 8.196, "b": 7.89, "c": 5.58, "beta": 129.05}, "sites": [["Mg", "2a", 0, 0, 0], ["Mg", "2a", 0.4523, 0, 0.9987], ["Pd", "2a", 0.0477, 0, 0.5398], ["Pd", "2a", 0.3995, 0, 0.4744], ["Pd", "4b", 0.2088, 0.3092, 0.4998], ["Pd", "4b", 0.2468, 0.2867, 0.0371], ["B", "4b", 0.4844, 0.2526, 0.5706]], "relaxed_in": "r²SCAN", "before_relaxation": {"source": "a calculated one from the Alexandria database", "space_group": "Cm", "cell": {"a": 8.251, "b": 8.051, "c": 5.66, "beta": 129.87}, "sites": [["Mg", "2a", 0, 0, 0], ["Mg", "2a", 0.4566, 0, 0.9987], ["Pd", "2a", 0.0471, 0, 0.5307], ["Pd", "2a", 0.4073, 0, 0.4761], ["Pd", "4b", 0.2198, 0.308, 0.4992], ["Pd", "4b", 0.2384, 0.2834, 0.0178], ["B", "4b", 0.482, 0.2514, 0.5315]]}}, "values": {"formation_energy_eV_per_atom": -0.48, "energy_above_hull_meV_per_atom": 58, "cohesive_energy_eV_per_atom": 4.52, "band_gap_eV": 0.0, "states_at_fermi_level_per_eV_per_atom": 0.21, "unenhanced_sommerfeld_coefficient_mJ_per_K2_per_mol_of_atoms": 0.5, "density_g_per_cm3": 8.4, "volume_Å3_per_atom": 14.01, "magnetic_order": "none", "dimensions_of_bonding": 3, "is_polar": true, "nearest_neighbours_Å": {"Pd–B": 2.05, "Mg–Pd": 2.61}, "neighbours": {"Mg1 and Mg2": "11 Pd at 2.61 to 3.27 Å and 2 B at 3.03 to 3.25 Å [more B from 3.56 Å]", "Pd1": "2 B at 2.05 Å (144° apart), 3 Mg (1 at 2.62, 1 at 2.78 and 1 at 2.83 Å) and 9 Pd at 2.84 to 3.13 Å", "Pd2": "2 B at 2.07 Å (149° apart), 3 Mg (1 at 2.61, 1 at 2.67 and 1 at 2.95 Å) and 6 Pd (2 at 2.87, 2 at 2.95 and 2 at 2.96 Å)", "Pd3": "2 B at 2.08 and 2.17 Å (150° apart), 4 Mg (2 at 2.66 to 2.71 and 2 at 3.26 to 3.27 Å) and 8 Pd at 2.79 to 3.04 Å", "Pd4": "2 B at 2.11 and 2.33 Å (160° apart), 4 Mg at 2.78 to 2.95 Å and 7 Pd at 2.79 to 3.13 Å", "B": "6 Pd at 2.05 to 2.33 Å [BPd₆ octahedron, uneven bonds, angles 78 to 114°]"}, "shortest_distances_of_other_pairs_Å": {"Mg–Mg": 3.71}, "lowest_mixture_of_other_formulas": [{"formula": "Mg2Pd6B", "space_group": "Fm-3m", "share_of_atoms": 0.9, "formation_energy_eV_per_atom": -0.598, "structure_is_from": "Alexandria"}, {"formula": "B", "share_of_atoms": 0.1}], "energy_above_that_mixture_meV_per_atom": 58}, "notes_on_the_results": {"notes": ["DFT reaches this structure both by itself and after a learned potential has taken the relaxation's first steps. No distortion of lower symmetry was looked for, except any that an order of spins or orbitals brings, so the crystal may be unstable against one.", "The formation energy is relative to hcp Mg, fcc Pd (ferromagnetic in r²SCAN, unlike the real metal; the moments lower that metal by about 10 meV per Pd atom) and α-rhombohedral B.", "Another structure of this formula, one built by analogy with a form of CaPd₃B, in space group Pm-3m, lies 29 meV per atom above the crystal.", "No lower state came from starting with parallel spins.", "Its electrons could fill whole bands, but these overlap the next by at least 0.84 eV."]}, "run_times": {"relaxation_and_ground_state": ["The learned potential PET-MAD, first guess at the structure, which DFT may not use (10 atoms): 13 s on 4 vCPUs (AMD EPYC).", "r²SCAN single point, 3 runs (10 atoms): from 19 s (60 k-points, spin-polarised) to 27 s (252 k-points, light settings) on 4 vCPUs (Intel Xeon), summing to 66 s.", "r²SCAN single point, 3 runs (10 atoms): from 19 s (252 k-points, spin-polarised, light settings) to 29 s (648 k-points) on 16 vCPUs (Intel Xeon), summing to 70 s.", "r²SCAN relaxation, 2 runs (10 atoms, 6 steps): 12 s (5×5×5 k-mesh) and 35 s (294 k-points) on 16 vCPUs (Intel Xeon).", "r²SCAN single point with band energies (10 atoms, 7×7×7 k-mesh, bands at 430 k-points): 36 s on 16 vCPUs (Intel Xeon).", "Together these used 46 vCPU-minutes."]}}